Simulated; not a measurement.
{"title": "The resistivity that dilute W adds to Ru2Al3", "method": "Plane-wave PAW DFT in our DFT code, at 570 eV with a Fermi–Dirac smearing of 0.1 eV. In a small cell of 80 sites, r²SCAN relaxed each defect from one or more shaken starts with no symmetry, and the lowest end was searched for lower electronic and magnetic states in each functional but LAK, which is run without spin, and only where r²SCAN finds no moment. A moment that gains under 0.01 eV is dropped. That form, and up to two within 0.2 eV of it, were then relaxed with their symmetry held in a large cell of 245 sites at the crystal's own lattice, which chose between them. The resistivity is that of a lone defect in the infinite metal, to all orders in the large cell's self-consistent potential (on 3×3×3 k-points), and is averaged over its equivalent sites and orientations. One at.% is one defect for each 100 of the crystal's atoms. PBEsol, RPBE and LAK take the same structure, scaled to their own volume of the crystal. It's the cold, dilute limit, with no phonons, clusters or Kondo effect, and with no spin–orbit coupling unless that is named.", "our tests": "In our r²SCAN tests on about ten symmetric defects in six good metals, a denser mesh or a smearing of 0.04 eV changed the resistivity by at most 2%, and a cell of half the size by at most 4% (or 5% for one very weak scatterer). On 28 impurities' places, about twice as many fresh starts of the same kinds found nothing lower by more than about 0.01 eV, but other kinds of start often did. The functionals' spread is no bound on the error. Where H, B, C, N, O, F, P, S, Cl or Ar stands for a host atom, it was also searched from farther off that site. That found a lower form or pair at about one site in five, as their records say. Other guests had that search only in a few roomy hosts. About 600 of the searched sites also had a wider search in VASP, which led to a still lower form or pair at about 4% of them, so some of the rest probably have one too.", "lab check": "This method passed its lab check on elemental metals. The main method differed from the measured residual resistivities of 67 solutes and vacancies, in 12 elemental metals, by 30% on average, where our limit for passing is 35%. The 6 vacancies were off by a factor of 1.6 on average (5 too high), and the 12 solutes in cobalt by a factor of 1.6 on average (11 too low). The worst was a magnetic solute, too low by a factor of 4.9 in r²SCAN, but within a quarter in three other functionals. The main method differed from 6 less certain values, among them Ru's only two, by a factor of 2.3 on average. We found no measurement for Rh, Ir or a compound.", "host": {"formula": "Ru2Al3", "structure": "Os2Al3 type", "space group": "I4/mmm (139)", "a, b and c in r²SCAN, Å": [3.077, 3.077, 14.289]}, "defects": [{"defect": "W on the Al site 2a", "the added resistivity in the dilute limit, in µΩ·cm per at.%, as a mean over directions": {"r²SCAN": 40.9, "PBEsol": 39.6, "RPBE": 40.4, "LAK": 41.8}, "the methods' range, as % of their mean": 5, "that resistivity along each axis, in r²SCAN": {"a": 29.2, "c": 64.2}, "that resistivity from the small cell, in r²SCAN": {"relaxed": 41.4, "with the host's atoms left on their sites": 42.3, "relaxed, with spin–orbit coupling": 43.3}, "the relaxed defect, in r²SCAN": {"nearest atoms' distances from it, Å (and those of their sites in the perfect crystal)": ["8 Ru at 2.64 (2.65)", "2 Al at 2.84 (2.77)", "4 Al at 3.08 (3.08)"], "largest move of a host atom, Å": 0.07, "swelling of the crystal at a fixed number of sites, Å³, from the stress": 2.8, "Bader charge, e": 0.82, "host atoms' median Bader charges, e": {"Ru": -2.96}}, "search": {"starts": 1}}, {"defect": "W on the Al site 4e", "the added resistivity in the dilute limit, in µΩ·cm per at.%, as a mean over directions": {"r²SCAN": 28.5, "PBEsol": 28.2, "RPBE": 28.6, "LAK": 28.0}, "the methods' range, as % of their mean": 2, "that resistivity along each axis, in r²SCAN": {"a": 11.5, "c": 62.4}, "that resistivity from the small cell, in r²SCAN": {"relaxed": 31.6, "with the host's atoms left on their sites": 40.5, "relaxed, with spin–orbit coupling": 34.4}, "the relaxed defect, in r²SCAN": {"nearest atoms' distances from it, Å (and those of their sites in the perfect crystal)": ["4 Ru at 2.51 (2.54)", "1 Ru at 2.70 (2.82)", "4 Al at 2.76 (2.68)", "1 Al at 2.88 (2.82)", "4 Al at 3.10 (3.08)"], "largest move of a host atom, Å": 0.12, "swelling of the crystal at a fixed number of sites, Å³, from the stress": 4.4, "Bader charge, e": 0.36, "host atoms' median Bader charges, e": {"Ru": -2.97}}, "search": {"starts": 1}}, {"defect": "W on the Ru site", "the added resistivity in the dilute limit, in µΩ·cm per at.%, as a mean over directions": {"r²SCAN": 33.8, "PBEsol": 37.1, "RPBE": 36.5, "LAK": 31.4}, "the methods' range, as % of their mean": 16, "that resistivity along each axis, in r²SCAN": {"a": 29.5, "c": 42.2}, "that resistivity from the small cell, in r²SCAN": {"relaxed": 31.9, "with the host's atoms left on their sites": 44.1, "relaxed, with spin–orbit coupling": 33.2}, "the relaxed defect, in r²SCAN": {"nearest atoms' distances from it, Å (and those of their sites in the perfect crystal)": ["1 Ru at 2.46 (2.70)", "4 Al at 2.67 (2.48)", "4 Al at 2.72 (2.69)", "4 Ru at 3.06 (3.09)"], "largest move of a host atom, Å": 0.25, "distance from the site's middle, Å": 0.32, "swelling of the crystal at a fixed number of sites, Å³, from the stress": 5.6}, "search": {"starts": 1}, "doubts": ["Some of these results are doubtful; see the notes after them."], "notes_on_the_results": {"doubts": ["In r²SCAN it lies 0.2 eV above two separate defects, W on the Al site 2a and Al on the Ru site, so it's probably only metastable against parting into those."]}}], "where it sits": {"about": "Each place's energy over the lowest one's, in eV, with any host atom that it replaces returned to the crystal. Vibrations are left out, and this doesn't say how much dissolves. The energies depend on the host's chemical potentials, and are given at the two outer bounds, where one of its own point defects costs nothing. A compound that forms a second phase first can stop an eV or more short of either. A functional is left out if those defects lack it, or if in it they would form by themselves. A place that is lowest at both bounds is lowest at any composition, and otherwise these don't settle it.", "at the bound that is rich in Ru": {"on the Al site 2a": {"r²SCAN": 0.0, "PBEsol": 0.0, "RPBE": 0.0}, "on the Al site 4e": {"r²SCAN": 0.62, "PBEsol": 0.57, "RPBE": 0.5}, "on the Ru site": {"r²SCAN": 3.77, "PBEsol": 3.77, "RPBE": 3.57}}, "at the bound that is rich in Al": {"on the Al site 2a": {"r²SCAN": 0.0, "PBEsol": 0.0, "RPBE": 0.0}, "on the Al site 4e": {"r²SCAN": 0.62, "PBEsol": 0.57, "RPBE": 0.5}, "on the Ru site": {"r²SCAN": 0.21, "PBEsol": 0.13, "RPBE": 0.1}}, "halfway between those": {"on the Al site 2a": {"r²SCAN": 0.0, "PBEsol": 0.0, "RPBE": 0.0}, "on the Al site 4e": {"r²SCAN": 0.62, "PBEsol": 0.57, "RPBE": 0.5}, "on the Ru site": {"r²SCAN": 1.99, "PBEsol": 1.95, "RPBE": 1.83}}}, "series": ["The resistivity of W in place of an atom in conductors for wiring", "The resistivity of foreign atoms on the Al site 2a of Ru2Al3", "The resistivity of foreign atoms on the Al site 4e of Ru2Al3", "The resistivity of foreign atoms on the Ru site of Ru2Al3"], "structures, in r²SCAN": {"crystal": {"primitive vectors, Å": [[0.0, -3.0769, 0.0], [-3.0769, 0.0, 0.0], [1.5385, -1.5385, -7.1445]], "atoms, Å": ["Al 0 0 0", "Al 0 -3.0769 -2.7707", "Al -1.5385 -1.5385 -4.3738", "Ru 0 -3.0769 -5.6326", "Ru -1.5385 -1.5385 -1.5119"], "supercell, in primitive vectors": [[-1, 1, 2], [4, 3, -1], [-3, 3, -1]]}, "W on the Al site 2a": {"place in the crystal, Å": [0.0, 0.0, 0.0], "nearest atoms, from there": ["W 0 0 0", "Ru -1.529 -1.529 1.516", "Ru -1.529 -1.529 -1.516", "Ru 1.529 -1.529 -1.516", "Ru 1.529 1.529 1.516", "Ru 1.529 1.529 -1.516", "Ru -1.529 1.529 1.516", "Ru -1.529 1.529 -1.516", "Ru 1.529 -1.529 1.516", "Al 0 0 -2.843", "Al 0 0 2.843", "Al 0 -3.083 0", "Al -3.083 0 0", "Al 3.083 0 0", "Al 0 3.083 0", "Al 0 -3.083 2.79", "Al -3.083 0 -2.79", "Al -3.083 0 2.79", "Al 0 -3.083 -2.79", "Al 3.083 0 2.79", "Al 0 3.083 -2.79", "Al 0 3.083 2.79", "Al 3.083 0 -2.79", "Al 3.074 -3.074 0", "Al -3.074 3.074 0", "Al -3.074 -3.074 0", "Al 3.074 3.074 0"]}, "W on the Al site 4e": {"place in the crystal, Å": [0.0, -3.077, -2.771], "nearest atoms, from there": ["W 0 0 -0.045", "Ru 1.521 -1.521 1.241", "Ru -1.521 -1.521 1.241", "Ru -1.521 1.521 1.241", "Ru 1.521 1.521 1.241", "Ru 0 0 -2.742", "Al 1.598 -1.598 -1.629", "Al -1.598 -1.598 -1.629", "Al -1.598 1.598 -1.629", "Al 1.598 1.598 -1.629", "Al 0 0 2.836", "Al 0 -3.102 -0.032", "Al -3.102 0 -0.032", "Al 3.102 0 -0.032", "Al 0 3.102 -0.032", "Al 3.09 0 2.788", "Al 0 -3.09 2.788", "Al 0 3.09 2.788", "Al -3.09 0 2.788", "Ru 0 -3.074 -2.863", "Ru -3.074 0 -2.863", "Ru 3.074 0 -2.863", "Ru 0 3.074 -2.863", "Al 3.102 -3.102 0.002", "Al -3.102 3.102 0.002", "Al -3.102 -3.102 0.002", "Al 3.102 3.102 0.002"]}, "W on the Ru site": {"place in the crystal, Å": [0.0, -3.077, -5.633], "nearest atoms, from there": ["W 0 0 -0.321", "Al 1.554 -1.554 1.278", "Al -1.554 -1.554 1.278", "Al -1.554 1.554 1.278", "Al 1.554 1.554 1.278", "Ru 0 0 -2.776", "Al 1.685 1.685 -1.528", "Al 1.685 -1.685 -1.528", "Al -1.685 -1.685 -1.528", "Al -1.685 1.685 -1.528", "Al 0 0 2.891", "Ru 0 -3.046 0.017", "Ru -3.046 0 0.017", "Ru 3.046 0 0.017", "Ru 0 3.046 0.017", "Al 0 -3.078 2.868", "Al -3.078 0 2.868", "Al 3.078 0 2.868", "Al 0 3.078 2.868", "Ru 0 -3.063 -3.027", "Ru -3.063 0 -3.027", "Ru 3.063 0 -3.027", "Ru 0 3.063 -3.027", "Ru 3.097 -3.097 0.019", "Ru -3.097 3.097 0.019", "Ru -3.097 -3.097 0.019", "Ru 3.097 3.097 0.019"]}}, "run_times": ["r²SCAN relaxation of the perfect crystal in our DFT code (5 atoms): 13 s on 8 vCPUs (AMD EPYC).", "r²SCAN relaxations from several starts, without symmetry, in our DFT code, 3 runs (80 atoms): 456 to 1,089 s each on 16 vCPUs (Intel Xeon, Intel Xeon 6975P-C).", "r²SCAN search for lower electronic states in our DFT code, 3 runs (80 atoms): 286 to 1,449 s each on 16 vCPUs (AMD EPYC, AMD EPYC 9755, Intel Xeon).", "PBEsol stresses of the perfect crystal, for its volume, in our DFT code (5 atoms): 23 s on 8 vCPUs (AMD EPYC).", "PBEsol search for lower electronic states in our DFT code, 3 runs (80 atoms): 131 to 278 s each on 16 vCPUs (AMD EPYC, Intel Xeon).", "RPBE stresses of the perfect crystal, for its volume, in our DFT code (5 atoms): 24 s on 8 vCPUs (AMD EPYC).", "RPBE search for lower electronic states in our DFT code, 3 runs (80 atoms): 167 to 339 s each on 16 vCPUs (AMD EPYC 9755, AMD EPYC 9R45, Intel Xeon 6975P-C).", "r²SCAN relaxation in our DFT code, 3 runs (245 atoms): 252 to 394 s each on 16 vCPUs (Intel Xeon, Intel Xeon 6975P-C).", "r²SCAN residual resistivity in our DFT code, 9 runs (80 to 245 atoms): 73 to 840 s each on 16 vCPUs (AMD EPYC, Intel Xeon, Intel Xeon 6975P-C).", "PBEsol residual resistivity in our DFT code, 3 runs (245 atoms): 433 to 758 s each on 16 vCPUs (Intel Xeon).", "RPBE residual resistivity in our DFT code, 3 runs (245 atoms): 219 to 617 s each on 16 vCPUs (AMD EPYC, AMD EPYC 9755, Intel Xeon 6975P-C).", "LAK stresses of the perfect crystal, for its volume, in our DFT code (5 atoms): 39 s on 8 vCPUs (AMD EPYC).", "LAK residual resistivity in our DFT code, 3 runs (245 atoms): 279 to 857 s each on 16 vCPUs (AMD EPYC, AMD EPYC 9755, Intel Xeon 6975P-C).", "r²SCAN+SOC residual resistivity in our DFT code, 3 runs (80 atoms): 503 to 1,229 s each on 16 vCPUs (AMD EPYC 9755, AMD EPYC 9R45, Intel Xeon Platinum 8488C).", "r²SCAN single point on the perfect supercell in our DFT code, 2 runs (80 to 245 atoms): 13 to 44 s each on 16 vCPUs (AMD EPYC).", "PBEsol single point on the perfect supercell in our DFT code (245 atoms): 29 s on 16 vCPUs (AMD EPYC).", "RPBE single point on the perfect supercell in our DFT code (245 atoms): 34 s on 16 vCPUs (AMD EPYC).", "r²SCAN stresses of the perfect crystal, for its volume, in our DFT code (5 atoms): 41 s on 8 vCPUs (AMD EPYC)."]}